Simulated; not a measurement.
{"material": "P6₃/mmc Os(0001) on C2/m TaTe₂(20-1)", "family": "joints between two conductors", "design": {"substrate": "TaTe2", "film": "Os", "fit": 1}, "method": "One abrupt interface between two stoichiometric slabs in vacuum, at 0 K, with the film strained to the substrate. Indices are on the axes of each space group's standard setting. Each crystal was relaxed beforehand in r²SCAN+rVV10 in VASP. The learned potential PET-MAD ranked its faces and endings, and with D3 chose the arrangement, and but for magnetic metals and some other magnets set the film's thinning and inner displacements and each slab's far face, which DFT holds as they are. r²SCAN+rVV10 in our DFT code (PAW, 480 eV, dipole correction) relaxed up to 6 Å on each side of the interface, and the same atoms of each slab alone, for up to three pairs of endings. The values are those of the pair with the highest work of separation less the cost of its two cuts, which is the potential's less what the bare slabs gain in DFT.", "check_against_measurements": {"summary": "The works were compared with published values for 30 pairs. The 6 pairs of solid elements, whose values rest on estimated surface energies, were 0.27 J/m² off (root mean square), but the 24 of a metal on a carbide, nitride or boride, mostly measured as liquid drops and then raised by 28% (the median by which the solid metals' calculated surface energies exceed their liquids' measured surface tensions), were 1.3 J/m² too high on average, and their differences hardly beat predicting none (1.15 against 1.26 J/m²). The work functions of 41 faces, nearly all of elements, were 0.31 eV off, and 0.11 eV too low on average. Works between other compounds, and the distance, are unchecked. About a fifth of the library was added after this comparison: most of its magnets, ordered alloys and semimetals, every crystal of over 24 atoms, and those with Pr, Nd or a noble gas.", "properties": {"work of separation": {"bar": "missed, with an error in a change of 1.18 J/m², against a bar of 0.45 and 1.44 for predicting no change", "least_change_taken_as_resolved": "1.45 J/m²"}, "contact potential": {"bar": "missed, with an error in a change of 0.41 eV, against a bar of 0.30 and 0.82 for predicting no change", "least_change_taken_as_resolved": "0.45 eV"}}}, "warnings": ["Nothing tests how far the two crystals would react in time, or whether this interface could be grown. Other faces, endings or oxygen contents can give very different values."], "substrate": {"formula": "TaTe2", "space_group": "C2/m", "lattice_lengths_A": [14.91, 3.671, 9.456], "face": "(20-1)", "cells_in_the_ending": 1, "outer_planes_before_relaxing": "Te₂, Te at 0.6 Å, Ta₃ at 2.0 Å", "on_the_relaxed_bare_face": "each element's outermost atom lies at a depth of 0.0 Å for Te and 1.9 Å for Ta", "bare_work_function_eV": 4.96}, "film": {"formula": "Os", "space_group": "P6_3/mmc", "lattice_lengths_A": [2.728, 2.728, 4.315], "face": "(0001)", "cells_in_the_ending": 1, "outer_planes_before_relaxing": "Os, Os at 2.2 Å", "note": "The lattice lengths are the unstrained crystal's, and the bare levels the strained film's.", "bare_work_function_eV": 5.42}, "fit": "16 cells of Os(0001) on 3 of TaTe₂(20-1), with [2-1-10] along [010], in 106.6 Å² and 150 atoms; the film is strained by +2.4% and +0.9% in the plane and −0.6% along its normal", "values": {"work_of_separation_J_per_m2": 1.69, "shortest_distance_across_A": 2.64, "contact_potential_eV": 0.45}, "standard_errors": {}, "definitions": {"work_of_separation_J_per_m2": "The energy to part the interface into two relaxed slabs, with the film still strained.", "shortest_distance_across_A": "The shortest distance between an atom of the substrate and one of the film.", "contact_potential_eV": "The film's work function less the substrate's, on the bare faces that join."}, "search": ["the learned potential PET-MAD, with D3's dispersion, relaxed 32 placings, and has a work of separation of 1.73 J/m² for this one", "TaTe₂ ends, before relaxing and in one cell of its face, in Te₂, Te at 0.6 Å, Ta₃ at 2.0 Å", "Os ends, before relaxing and in one cell of its face, in Os, Os at 2.2 Å"], "other_endings": [], "bonding": "shortest distance across 2.64 Å (Os–Te, the film's atom first); contacts within 1.17 times their covalent radii and 0.7 Å of both atoms' shortest: Os–Te 16.0 per nm² at 2.64–3.28 Å", "structure": {"cell_A": [[-11.013, 0.0, 0.0], [-5.506, -9.676, 0.0], [0.0, 0.0, 38.4]], "symbols": "Te Te Te Ta Ta Ta Te Te Te Te Te Te Ta Ta Ta Te Te Te Te Te Te Ta Ta Ta Te Te Te Te Te Te Ta Ta Ta Te Te Te Te Te Te Ta Ta Ta Te Te Te Te Te Te Ta Ta Ta Te Te Te Os Os Os Os Os Os Os Os Os Os Os Os Os Os Os Os Os Os Os Os Os Os Os Os Os Os Os Os Os Os Os Os Os Os Os Os Os Os Os Os Os Os Os Os Os Os Os Os Os Os Os Os Os Os Os Os Os Os Os Os Os Os Os Os Os Os Os Os Os Os Os Os Os Os Os Os Os Os Os Os Os Os Os Os Os Os Os Os Os Os Os Os Os Os Os Os", "substrate_atoms": 54, "positions_from_the_learned_potential_A": [[-9.18, -1.12, 7.31], [-11.02, -4.2, 7.35], [-9.19, -7.53, 7.81], [-11.02, -0.44, 9.23], [-9.19, -3.22, 9.28], [-11.02, -5.98, 9.34], [-11.02, -8.56, 10.72], [-11.02, -2.24, 11.2], [-9.18, -5.3, 11.25], [-9.18, -7.56, 14.2], [-9.21, -0.97, 14.11], [-10.97, -4.38, 14.62], [-10.94, -6.84, 16.2], [-13.08, -9.64, 16.09], [-9.26, -2.76, 16.13], [-9.08, -5.27, 17.72], [-10.98, -8.83, 17.95], [-10.96, -2.03, 18.16], [-5.51, -1.12, 7.31], [-7.35, -4.2, 7.35], [-5.52, -7.53, 7.81], [-7.35, -0.44, 9.23], [-5.52, -3.22, 9.28], [-7.35, -5.98, 9.34], [-7.35, -8.56, 10.72], [-7.35, -2.24, 11.2], [-5.51, -5.3, 11.25], [-5.49, -7.55, 14.18], [-5.48, -0.86, 14.28], [-7.45, -4.39, 14.57], [-7.32, -6.9, 16.12], [-8.89, -9.56, 16.11], [-5.67, -2.9, 15.97], [-5.5, -5.3, 17.67], [-7.26, -8.67, 18.15], [-7.33, -2.1, 17.92], [-1.84, -1.12, 7.31], [-3.68, -4.2, 7.35], [-12.86, -7.53, 7.81], [-3.68, -0.44, 9.23], [-1.84, -3.22, 9.28], [-3.68, -5.98, 9.34], [-14.69, -8.56, 10.72], [-3.68, -2.24, 11.2], [-12.86, -5.3, 11.25], [-12.81, -7.53, 14.25], [-1.78, -0.98, 14.14], [-3.6, -4.31, 14.71], [-14.71, -6.88, 16.12], [-16.49, -9.67, 16.11], [-1.6, -2.77, 16.14], [-12.89, -5.28, 17.7], [-14.7, -8.66, 18.14], [-3.7, -2.17, 17.81], [-10.97, -3.31, 31.09], [-9.6, -2.5, 29.02], [-10.97, -3.3, 26.86], [-9.59, -2.5, 24.72], [-10.97, -3.3, 22.56], [-9.6, -2.5, 20.51], [-2.71, -3.31, 31.09], [-12.35, -2.5, 29.02], [-2.71, -3.3, 26.86], [-12.35, -2.5, 24.72], [-2.73, -3.32, 22.53], [-12.35, -2.5, 20.5], [-5.47, -3.31, 31.09], [-4.09, -2.5, 29.02], [-5.47, -3.3, 26.86], [-4.09, -2.5, 24.72], [-5.46, -3.31, 22.51], [-4.07, -2.47, 20.43], [-8.22, -3.31, 31.09], [-6.84, -2.5, 29.02], [-8.22, -3.3, 26.86], [-6.84, -2.5, 24.72], [-8.2, -3.32, 22.54], [-6.85, -2.47, 20.46], [-9.6, -0.89, 31.09], [-8.22, -0.08, 29.02], [-9.6, -0.88, 26.86], [-8.22, -0.07, 24.72], [-9.59, -0.89, 22.57], [-8.21, -0.05, 20.51], [-1.34, -0.89, 31.09], [-10.97, -0.08, 29.02], [-1.34, -0.88, 26.86], [-10.97, -0.07, 24.72], [-1.34, -0.89, 22.56], [-10.97, -0.07, 20.53], [-4.09, -0.89, 31.09], [-2.71, -0.08, 29.02], [-4.09, -0.88, 26.86], [-2.72, -0.08, 24.72], [-4.1, -0.9, 22.55], [-2.72, -0.06, 20.51], [-6.84, -0.89, 31.09], [-5.47, -0.08, 29.02], [-6.84, -0.88, 26.86], [-5.47, -0.08, 24.72], [-6.83, -0.89, 22.56], [-5.46, -0.04, 20.49], [-13.73, -8.15, 31.09], [-12.35, -7.33, 29.02], [-13.73, -8.14, 26.86], [-12.35, -7.33, 24.72], [-13.73, -8.14, 22.56], [-12.34, -7.31, 20.53], [-5.47, -8.15, 31.09], [-15.1, -7.33, 29.02], [-5.47, -8.14, 26.86], [-15.1, -7.32, 24.72], [-5.46, -8.13, 22.56], [-15.09, -7.32, 20.49], [-8.22, -8.15, 31.09], [-6.84, -7.33, 29.02], [-8.22, -8.14, 26.86], [-6.84, -7.32, 24.72], [-8.21, -8.14, 22.56], [-6.85, -7.32, 20.49], [-10.97, -8.15, 31.09], [-9.6, -7.33, 29.02], [-10.97, -8.14, 26.86], [-9.59, -7.33, 24.72], [-10.97, -8.15, 22.58], [-9.6, -7.31, 20.53], [-12.35, -5.73, 31.09], [-10.97, -4.91, 29.02], [-12.35, -5.72, 26.86], [-10.97, -4.91, 24.72], [-12.36, -5.71, 22.57], [-10.97, -4.92, 20.52], [-4.09, -5.73, 31.09], [-13.73, -4.91, 29.02], [-4.09, -5.72, 26.86], [-13.73, -4.91, 24.72], [-4.09, -5.7, 22.52], [-13.68, -4.94, 20.43], [-6.84, -5.73, 31.09], [-5.47, -4.91, 29.02], [-6.84, -5.72, 26.86], [-5.47, -4.91, 24.71], [-6.83, -5.7, 22.53], [-5.47, -4.94, 20.4], [-9.6, -5.73, 31.09], [-8.22, -4.91, 29.02], [-9.6, -5.72, 26.86], [-8.21, -4.91, 24.72], [-9.58, -5.71, 22.57], [-8.26, -4.93, 20.44]], "relaxed_positions_A": [[-9.18, -1.12, 7.31], [-11.02, -4.2, 7.35], [-9.19, -7.53, 7.81], [-11.02, -0.44, 9.23], [-9.19, -3.22, 9.28], [-11.02, -5.98, 9.34], [-11.02, -8.56, 10.72], [-11.02, -2.24, 11.2], [-9.18, -5.3, 11.25], [-9.16, -7.6, 14.26], [-9.23, -1.06, 14.12], [-11.0, -4.46, 14.71], [-11.03, -6.95, 16.16], [-13.14, -9.71, 16.11], [-9.26, -2.81, 16.15], [-9.08, -5.33, 17.74], [-11.0, -8.87, 17.97], [-11.01, -2.13, 18.15], [-5.51, -1.12, 7.31], [-7.35, -4.2, 7.35], [-5.52, -7.53, 7.81], [-7.35, -0.44, 9.23], [-5.52, -3.22, 9.28], [-7.35, -5.98, 9.34], [-7.35, -8.56, 10.72], [-7.35, -2.24, 11.2], [-5.51, -5.3, 11.25], [-5.5, -7.66, 14.12], [-5.5, -0.89, 14.26], [-7.4, -4.42, 14.64], [-7.21, -6.94, 16.11], [-8.86, -9.71, 16.11], [-5.53, -2.89, 15.96], [-5.5, -5.31, 17.66], [-7.31, -8.69, 18.16], [-7.29, -2.18, 17.9], [-1.84, -1.12, 7.31], [-3.68, -4.2, 7.35], [-12.86, -7.53, 7.81], [-3.68, -0.44, 9.23], [-1.84, -3.22, 9.28], [-3.68, -5.98, 9.34], [-14.69, -8.56, 10.72], [-3.68, -2.24, 11.2], [-12.86, -5.3, 11.25], [-12.87, -7.61, 14.24], [-1.78, -1.06, 14.11], [-3.61, -4.41, 14.65], [-14.8, -6.93, 16.1], [-16.52, -9.72, 16.14], [-1.73, -2.81, 16.14], [-12.94, -5.32, 17.72], [-14.7, -8.68, 18.16], [-3.72, -2.19, 17.88], [-10.97, -3.32, 31.07], [-9.59, -2.51, 29.01], [-10.97, -3.32, 26.84], [-9.61, -2.53, 24.68], [-10.98, -3.34, 22.56], [-9.62, -2.54, 20.52], [-2.71, -3.32, 31.07], [-12.35, -2.51, 29.01], [-2.71, -3.32, 26.84], [-12.37, -2.53, 24.68], [-2.73, -3.35, 22.54], [-12.35, -2.54, 20.52], [-5.46, -3.32, 31.07], [-4.09, -2.51, 29.01], [-5.46, -3.32, 26.84], [-4.11, -2.53, 24.67], [-5.47, -3.34, 22.52], [-4.09, -2.51, 20.48], [-8.21, -3.32, 31.07], [-6.84, -2.51, 29.01], [-8.21, -3.32, 26.84], [-6.86, -2.53, 24.67], [-8.22, -3.35, 22.54], [-6.86, -2.51, 20.48], [-9.59, -0.91, 31.07], [-8.22, -0.09, 29.01], [-9.59, -0.9, 26.84], [-8.24, -0.11, 24.68], [-9.6, -0.91, 22.56], [-8.23, -0.08, 20.52], [-1.33, -0.91, 31.07], [-10.97, -0.09, 29.01], [-1.33, -0.9, 26.84], [-10.99, -0.11, 24.68], [-1.34, -0.91, 22.56], [-10.98, -0.11, 20.52], [-4.08, -0.91, 31.07], [-2.71, -0.09, 29.01], [-4.08, -0.9, 26.84], [-2.73, -0.11, 24.68], [-4.1, -0.92, 22.55], [-2.73, -0.08, 20.52], [-6.84, -0.91, 31.07], [-5.46, -0.09, 29.01], [-6.84, -0.9, 26.84], [-5.48, -0.11, 24.68], [-6.85, -0.92, 22.56], [-5.48, -0.09, 20.5], [-13.72, -8.16, 31.07], [-12.35, -7.35, 29.01], [-13.72, -8.16, 26.84], [-12.36, -7.36, 24.69], [-13.73, -8.16, 22.56], [-12.35, -7.36, 20.52], [-5.46, -8.16, 31.07], [-15.1, -7.35, 29.01], [-5.46, -8.16, 26.84], [-15.12, -7.36, 24.68], [-5.47, -8.17, 22.56], [-15.11, -7.36, 20.52], [-8.21, -8.16, 31.07], [-6.84, -7.35, 29.01], [-8.21, -8.16, 26.84], [-6.86, -7.36, 24.68], [-8.23, -8.16, 22.56], [-6.86, -7.36, 20.51], [-10.97, -8.16, 31.07], [-9.59, -7.35, 29.01], [-10.97, -8.16, 26.84], [-9.61, -7.36, 24.69], [-10.98, -8.17, 22.56], [-9.61, -7.36, 20.52], [-12.34, -5.74, 31.07], [-10.97, -4.93, 29.01], [-12.34, -5.74, 26.84], [-10.99, -4.95, 24.68], [-12.36, -5.75, 22.54], [-10.98, -4.94, 20.51], [-4.08, -5.74, 31.07], [-13.72, -4.93, 29.01], [-4.08, -5.74, 26.84], [-13.74, -4.95, 24.68], [-4.1, -5.73, 22.53], [-13.7, -4.97, 20.45], [-6.84, -5.74, 31.07], [-5.46, -4.93, 29.01], [-6.84, -5.74, 26.84], [-5.48, -4.94, 24.67], [-6.85, -5.73, 22.53], [-5.48, -4.97, 20.42], [-9.59, -5.74, 31.07], [-8.22, -4.93, 29.01], [-9.59, -5.74, 26.84], [-8.23, -4.95, 24.68], [-9.6, -5.75, 22.55], [-8.27, -4.98, 20.45]], "largest_force_eV_per_A": 0.071}, "run_times": ["structure search with the learned potential PET-MAD and D3 (150 atoms): 313 s on 16 vCPUs (AMD EPYC).", "r²SCAN+rVV10 relaxation of a slab in our DFT code, 3 runs (54 to 150 atoms): 122 to 567 s each on 16 vCPUs (AMD EPYC).", "r²SCAN+rVV10 single point of a slab in our DFT code (150 atoms): 345 s on 60 vCPUs (Intel Xeon).", "r²SCAN+rVV10 single point of a slab in our DFT code, 2 runs (54 to 96 atoms): 64 to 175 s each on 16 vCPUs (AMD EPYC)."]}